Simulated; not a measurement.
{"formula": "Hf2TiPd4Sb4", "space_group": "Pm", "property": "Mössbauer parameters", "of": {"nucleus": "121Sb"}, "method": {"name": "r²SCAN", "program": "dft", "known_error": "In our tests its isomer shifts missed 16 measured ones by 0.5 mm/s on average, and its quadrupole couplings missed 83 measured ones of various elements, three of them Sb's, by 10% in the median."}, "notes": ["The parameters are for atoms at rest. Velocities are for the γ ray of 37.13 keV. The coupling is eQVzz, for the ground level's tabulated quadrupole moment Q of −543 mb (Stone, IAEA, INDC(NDS)-0833, 2021). A site's number counts its element's sites in the structure's order.", "The hyperfine field rests on the calculated magnetic order, leaves out its orbital and dipolar parts, and isn't given as a value. At Sb in Pd₂MnSb it was 15% too large (Phys. Rev. C 13, OSTI 7362589).", "The isomer shift is against InSb, from the density at the nucleus by a straight line that is fitted to the measured shifts of 16 sites. In our tests that line put InSb itself at +0.47 mm/s, and not at zero. How well it ranks similar crystals hasn't been tested.", "Spin–orbit coupling is left out, which can move the gradients at and beside Hf and Sb. In our tests it moved some heavy elements' by next to nothing, and Bi's in Bi₂Se₃ by over half.", "The gradients are those of the magnetic state, whose order, uneven filling of the orbitals or slight distortion can give a site a gradient or an asymmetry that the structure's symmetry forbids.", "Where the asymmetry is near 1, the signs and Vzz's axis say little."], "caution": "The crystal's structure or ground state is in some doubt; see the notes after the results.", "values": {"sites": {"Sb1": {"isomer_shift_mm_per_s": 0.99, "quadrupole_coupling_mm_per_s": -8.44, "Vzz_1e21_V_per_m2": 19.3, "asymmetry": 0.92, "Vzz_axis": "at 54° to its shortest bond (to Pd)", "contact_hyperfine_field_T": null}, "Sb2": {"isomer_shift_mm_per_s": 1.92, "quadrupole_coupling_mm_per_s": -1.4, "Vzz_1e21_V_per_m2": 3.2, "asymmetry": 0.95, "Vzz_axis": "at 48° to its shortest bond (to Pd)", "contact_hyperfine_field_T": null}, "Sb3": {"isomer_shift_mm_per_s": 2.64, "quadrupole_coupling_mm_per_s": -2.85, "Vzz_1e21_V_per_m2": 6.51, "asymmetry": 0.62, "Vzz_axis": "at 25° to its shortest bond (to Pd)", "contact_hyperfine_field_T": null}, "Sb4": {"isomer_shift_mm_per_s": 1.46, "quadrupole_coupling_mm_per_s": -5.53, "Vzz_1e21_V_per_m2": 12.6, "asymmetry": 0.66, "Vzz_axis": "towards a neighbouring Pd", "contact_hyperfine_field_T": null}}, "mean_isomer_shift_mm_per_s": 1.75}, "structure": {"cell": {"a": 6.775, "b": 4.131, "c": 7.939, "beta": 90.6}, "sites": [["Hf", "1a", 0, 0, 0], ["Hf", "1b", 0.0847, 0.5, 0.4005], ["Ti", "1a", 0.5147, 0, 0.9014], ["Pd", "1a", 0.3924, 0, 0.2693], ["Pd", "1a", 0.9275, 0, 0.6368], ["Pd", "1b", 0.1654, 0.5, 0.7638], ["Pd", "1b", 0.702, 0.5, 0.1294], ["Sb", "1a", 0.3345, 0, 0.594], ["Sb", "1a", 0.7892, 0, 0.3246], ["Sb", "1b", 0.2972, 0.5, 0.0767], ["Sb", "1b", 0.759, 0.5, 0.7965]], "relaxed_in": "r²SCAN", "starting_structure": "a calculated one from the Open Quantum Materials Database"}, "ground_state": {"method": "r²SCAN", "program": "dft", "energy_above_hull_meV_per_atom": 91, "magnetic_order": "antiferromagnetic", "kind_of_order_is_decided_in_this_method": false}, "notes_on_the_results": {"notes": ["At Sb1 the calculation gives a contact hyperfine field of size 2.6 T.", "At Sb2 the calculation gives a contact hyperfine field of size 0.7 T.", "At Sb3 the calculation gives a contact hyperfine field of zero.", "At Sb4 the calculation gives a contact hyperfine field of zero.", "By Löwdin's projections, Sb1's valence shell holds 1.58 s and 3.60 p electrons, of which the p orbital along the axis of Vzz holds 1.09 electrons, and the two across it 1.25 each on average; Sb3's valence shell holds 1.48 s and 3.79 p electrons, of which the p orbital along the axis of Vzz holds 1.24 electrons, and the two across it 1.27 each on average; Sb4's valence shell holds 1.55 s and 3.63 p electrons, of which the p orbital along the axis of Vzz holds 1.15 electrons, and the two across it 1.24 each on average. These counts move charge from anions to cations, so they compare only between sites with like neighbours, and to about 0.03 electron. In our tests an imbalance of under 0.2 electron followed the gradient poorly. In a few test crystals an s electron was worth about −19 mm/s of shift, and a p electron +1.", "The remaining notes are on the crystal's structure and ground state.", "The magnetic order is undecided, since the lowest states are too close to rank with confidence. Only some starts reach its moments, and DFT often gives such a metal moments that the real one lacks, so this one's may not be real."]}, "run_times": {"this_property": ["r²SCAN single point with electric field gradients, 2 runs (22 atoms, spin-polarised): 3.8 min (192 k-points) and 16 min (420 k-points) on 16 vCPUs (AMD EPYC).", "r²SCAN single point (22 atoms, 192 k-points, spin-polarised): 4.6 min on 16 vCPUs (AMD EPYC).", "Together these used 6.4 vCPU-hours."]}}